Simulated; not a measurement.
{"formula": "CdGa2S4", "space_group": "I-4", "property": "relaxed structure and ground state", "method": {"name": "AM05", "program": "VASP 6.6.1", "in_general": "The crystal is relaxed with density functional theory in VASP, a plane-wave PAW code, using AM05, a GGA functional, with spin. DFT starts from a learned potential's guess (PET-MAD or PET-OMat) where that lies near the starting structure, and from the starting structure too where the guess goes far. A few collinear magnetic orders are tried wherever a moment survives, and the relaxation keeps the starting symmetry unless such an order lowers it. All this is at 0 K, for perfectly ordered crystals, without zero-point energy, spin–orbit coupling, a Hubbard U or long-range dispersion forces. VASP gives the energies, forces and stresses, and our own optimiser moves the atoms and the cell, with the stress corrected for the finite cutoff."}, "values": {"volume_Å3_per_atom": 22.66, "density_g_per_cm3": 3.98, "band_gap_eV": 2.24, "least_direct_gap_eV": 2.24, "magnetic_order": "none"}, "structure": {"cell": {"a": 5.561, "c": 10.256}, "sites": [["Cd", "2a", 0, 0, 0], ["Ga", "2b", 0, 0, 0.5], ["Ga", "2c", 0, 0.5, 0.25], ["S", "8g", 0.2328, 0.2302, 0.6355]], "relaxed_in": "AM05", "starting_structure": "a measured one from the Crystallography Open Database", "before_relaxation": {"space_group": "I-4", "cell": {"a": 5.576, "c": 10.074}, "sites": [["Cd", "2a", 0, 0, 0], ["Ga", "2b", 0, 0, 0.5], ["Ga", "2c", 0, 0.5, 0.25], ["S", "8g", 0.23, 0.24, 0.64]]}}, "measured": ["Measured at an unlisted temperature: a = 5.576 Å and c = 10.074 Å (Hahn et al., Zeitschrift für anorganische und allgemeine Chemie 279, 241, 1955; COD 1537372). The relaxed volume is 1.3% larger. In the measured cell, the relaxed fractional coordinates put every atom within 0.08 Å of its measured place."], "notes_on_the_results": {"notes": ["Relaxed CdGa₂S₄: space group I-4, 7 atoms in the primitive cell, 22.66 Å³ per atom, 3.98 g/cm³", "Neighbours: Cd has 4 S at 2.53 Å [CdS₄ tetrahedron]. Ga1 has 4 S at 2.29 Å [GaS₄ tetrahedron, angles 105 to 112°]. Ga2 has 4 S at 2.29 Å [GaS₄ tetrahedron, angles 105 to 118°]. S has 2 Ga at 2.29 Å (111° apart) and 1 Cd at 2.53 Å. The shortest Cd–Ga distance is 3.78 Å and Ga–Ga 3.78 Å.", "Elemental S couldn't be calculated in AM05, so there is no formation energy.", "Magnetism: no moments survive from a start with parallel spins.", "Band gap (AM05): 2.24 eV, direct, at Γ."]}, "run_times": {"this_calculation": ["VASP, AM05 single point, 2 runs (7 atoms): 18 s (32 k-points, spin-polarised, light settings) and 24 s (128 k-points) on 16 vCPUs (AMD EPYC).", "The learned potential PET-OMat, finite-difference Hessian to precondition DFT's relaxation (7 atoms): 10 s on 4 vCPUs (Intel Xeon).", "VASP, AM05 relaxation (7 atoms, 32 k-points, 3 steps): 52 s on 16 vCPUs (AMD EPYC).", "VASP, AM05 single point with band energies (7 atoms, 4×4×4 k-mesh, bands at 98 k-points): 41 s on 16 vCPUs (Intel Xeon).", "Together these used 37 vCPU-minutes."]}}